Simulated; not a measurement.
{"formula": "AlSiTe3", "space_group": "P-31m", "property": "quasiparticle band gap", "method": {"name": "G₀W₀ from r²SCAN, without phonons or spin–orbit coupling, but for the values that name the coupling", "program": "dft", "known_error": "In our tests on 16 semiconductors with heavy atoms, none an oxide, G₀W₀ from r²SCAN missed the measured band gap by 0.2 eV on average without spin–orbit coupling, and by 0.13 with it."}, "notes": ["For the gap with spin–orbit coupling, each band edge is moved as the coupling moves it in r²SCAN.", "The DFT code gives the quasiparticle levels, and our own scripts extrapolate them in plane waves and k-points and interpolate them onto a denser mesh of k-points.", "Coordinates of k are in the reciprocal axes of the conventional cell."], "caution": "Some of these results are doubtful; see the notes after them.", "structure": {"cell": {"a": 6.863, "c": 7.15}, "sites": [["Al", "2c", "1/3", "2/3", 0], ["Si", "2e", 0, 0, 0.1595], ["Te", "6k", 0.3541, 0, 0.2475]], "relaxed_in": "r²SCAN+rVV10", "starting_structure": "a calculated one from the Materials Project"}, "values": {"band_gap_eV": 1.95, "gap_type": "indirect", "valence_top_at": "K", "conduction_bottom_at": "near k = (0.63, −0.27, 0.32)", "least_direct_gap_eV": 2.13, "least_direct_gap_at": "near k = (0.64, −0.29, 0.25)", "numerical_error_eV": 0.06, "quasiparticle_weight_at_valence_top": 0.77, "quasiparticle_weight_at_conduction_bottom": 0.79, "gap_between_the_same_states_in_r²SCAN_eV": 1.41, "gap_between_the_same_states_with_bare_exchange_eV": 6.1, "band_gap_with_spin_orbit_eV": 1.78, "valence_top_with_spin_orbit_at": "A", "least_direct_gap_with_spin_orbit_eV": 1.95}, "ground_state": {"method": "r²SCAN+rVV10", "program": "dft", "energy_above_hull_meV_per_atom": 0, "band_gap_eV": 1.39, "band_gap_with_spin_orbit_eV": 1.21, "magnetic_order": "none"}, "notes_on_the_results": {"notes": ["Those differ slightly, which adds to the error of any difference between the runs, and can by itself fail a check.", "G₀W₀ starts from r²SCAN without rVV10, whose gap on this structure is 1.41 eV.", "At their nearest, the two edges' k-points lie 0.28 Å⁻¹ apart.", "On 64 k-points, with the screening and the empty bands cut off at 100 eV, G₀W₀'s gap is an unconverged 1.85 eV. Extrapolating the mesh, from 27 and 64 points, changes that by −0.01 eV. Extrapolating the basis, by runs with harder PAW files and cutoffs of up to 260 eV on a coarser mesh, and by a remainder that is fitted to higher cutoffs in small cells, changes it by +0.11 eV. An edge lies between the mesh's points, where the correction is interpolated. The numerical error is about ±0.06 eV, mostly from the basis."]}, "run_times": {"this_property": ["G₀W₀@r²SCAN quasiparticle energies with their ground state, 2 runs (10 atoms, 717 bands, 100 eV screening cutoff): 15 s (3×3×3 k-mesh) and 29 s (4×4×4 k-mesh) on 16 vCPUs (AMD EPYC).", "G₀W₀@r²SCAN quasiparticle energies with their ground state (10 atoms, 3 k-points, 717 bands, 100 eV screening cutoff): 11 s on 4 vCPUs (AMD EPYC).", "G₀W₀@r²SCAN quasiparticle energies with their ground state, 2 runs (10 atoms, 3 k-points): 90 s (775 bands, 105 eV screening cutoff) and 11 min (1,467 bands, 165 eV screening cutoff) on 4 vCPUs (AMD EPYC).", "G₀W₀@r²SCAN quasiparticle energies with their ground state (10 atoms, 3 k-points, 2,839 bands, 260 eV screening cutoff): 6.9 min on 16 vCPUs (AMD EPYC).", "r²SCAN+rVV10 single point with band energies, 2 runs (10 atoms, 4×4×4 k-mesh): 8 s (bands at 3 k-points) and 12 s (bands at 15 k-points) on 4 vCPUs.", "r²SCAN single point, 2 runs (10 atoms): 8 s (4×4×4 k-mesh) and 11 s (150 k-points) on 4 vCPUs (AMD EPYC).", "r²SCAN single point with band energies, 5 runs (10 atoms, 4×4×4 k-mesh): from 10 s (bands at 21 k-points) to 14 s (bands at 42 k-points) on 4 vCPUs (AMD EPYC), summing to 65 s.", "r²SCAN+SOC single point with band energies (10 atoms, 4×4×4 k-mesh, with a search for the band edges over many further k-points): 10 s on 16 vCPUs (AMD EPYC).", "r²SCAN single point with band energies (10 atoms, 4×4×4 k-mesh, bands at 4 k-points): 8 s on 4 vCPUs (AMD EPYC).", "Together these used 3.1 vCPU-hours."]}}